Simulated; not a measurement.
{"formula": "NiPt5", "space_group": "C2/m", "property": "magnetocrystalline anisotropy and orbital moments", "method": {"name": "r²SCAN with spin–orbit coupling, in the projected form, by second variation, summed by tetrahedra, without the spins' canting", "program": "dft", "known_error": "On 20 ferromagnetic metals in our tests, given their measured structures and orders, it had the measured easy direction for 16 and the anisotropy constant within a factor of two for 10, but another order can reverse its sign. r²SCAN has no unique form for spins that can tilt. On 60 random magnets with small cells, in the DFT code but with smearing, older PAW data and coarser k-meshes, the spin–orbit part in its multicollinear form, which we trust less, differed from the projected form's by a median of 21%, and had the other sign for 6."}, "notes": ["The anisotropy field is 2K/M, the magnetic hardness is √(K/μ₀M²), and the bound on the energy product is for a coercivity as large as that field.", "With so heavy an element, second variation can be a third off a self-consistent result.", "The anisotropy is for 0 K, and includes the dipolar energy. We haven't tested the orbital moments against measurements.", "An element's sites are numbered as they come in the structure.", "The remaining notes are on the crystal's structure and ground state.", "r²SCAN can give a metal moments that are too large, or that the real one lacks, and can choose the wrong order."], "caution": "The crystal's structure or ground state is in some doubt; see the notes after the results.", "values": {"anisotropy_constant_MJ_per_m3": 0.62, "anisotropy_energy_meV_per_magnetic_atom": 0.34, "easy_axis": "[0.79 0 1]", "hard_axis": "[1 0 −0.64]", "direction_is_clear_of_the_k_point_error": true, "anisotropy_field_T": 4.2, "magnetic_hardness_parameter": 2.4, "bound_on_the_energy_product_kJ_per_m3": 27, "spin_magnetisation_T": 0.37, "orbital_moments_μB": {"spins along [0.79 0 1]": {"Ni": 0.009, "Pt1": 0.044, "Pt2": 0.107, "Pt3": 0.065}, "spins along b": {"Ni": 0.011, "Pt1": 0.077, "Pt2": 0.085, "Pt3": 0.07}}}, "structure": {"cell": {"a": 4.778, "b": 8.291, "c": 4.737, "beta": 109.5}, "sites": [["Ni", "2a", 0, 0, 0], ["Pt", "2d", 0, 0.5, 0.5], ["Pt", "4g", 0, 0.334, 0], ["Pt", "4h", 0, 0.1634, 0.5]], "relaxed_in": "r²SCAN", "starting_structure": "a calculated one from the Alexandria database"}, "ground_state": {"method": "r²SCAN", "program": "dft", "energy_above_hull_meV_per_atom": 21, "magnetic_order": "ferromagnetic"}, "notes_on_the_results": {"notes": ["Spin–orbit coupling is added to the collinear state by second variation. In r²SCAN the spin moments within atomic spheres are Ni 1.21, Pt1 0.33, Pt2 0.36, Pt3 0.31 μB. The magnetic atoms are taken to be those of Ni.", "The easiest direction is [0.79 0 1]. Spins along b cost 0.340 meV per magnetic atom more, and along [1 0 −0.64], the hardest, 0.389. The barrier between the first two is K = 0.62 MJ/m³, to within about 0.10 from the k-points and how they are summed.", "In meV per magnetic atom, the energy along b less that along [0.79 0 1] is made of +0.42 from spin–orbit coupling in second variation with smearing, −0.08 from removing the smearing and +0.00 from the dipolar fields between the atoms (without a sample's shape). Half the change in each element's spin–orbit energy is Ni +0.10, Pt +0.47. That splits what two elements cause together equally between them, and would add up to the first part if second order were exact. Here the shares add up to +0.57, which is far from it, so they are at best a rough guide to which element causes the anisotropy.", "Orbital moments are means over a site's atoms, projected on orthogonalised (Löwdin) atomic orbitals, in second variation, and positive where parallel to the atom's spin.", "The dipolar part is summed over the spin density of the run without spin–orbit coupling. It leaves out each atom's field on itself, taking an atom to be all the points that lie nearest to it.", "In its projected form, r²SCAN sees the spin density only along the direction that is being tested, so a tilt of the spins away from that direction has no exchange field. Symmetry lets the spins cant when they lie along some of these directions. The projected form leaves out the energy of that canting, which can exceed the whole anisotropy, and reverse its sign.", "By the DFT code's own check, second variation's spin–orbit part may be off even in sign, through terms of higher order in the coupling or too coarse a k-mesh.", "The finest k-mesh has 13,824 points. The directions' energies are summed on it by tetrahedra, which have no smearing but converge more slowly with the k-mesh. The density, the spin and orbital moments and the elements' shares have a Gaussian smearing of 0.1 eV. The PAW data and the cutoff, of 627 eV, are the defaults of the DFT code.", "The remaining notes are on the crystal's structure and ground state.", "Another structure of this formula, one from Alexandria in space group Cmmm, lies 21 meV per atom below the crystal."]}, "run_times": {"this_property": ["r²SCAN single point (6 atoms, 8×8×8 k-mesh, spin-polarised): 27 s on 8 vCPUs (Intel Xeon).", "NumPy and SciPy, dipolar sum over the spin density: 2 s on 8 vCPUs (Intel Xeon).", "r²SCAN single point with force-theorem magnetic anisotropy, continued from the converged state, 2 runs (6 atoms, 8×8×8 k-mesh, spin-polarised): 3.0 min (16×16×16 k-mesh for the non-self-consistent bands) and 9.2 min (24×24×24 k-mesh for the non-self-consistent bands) on 8 vCPUs (Intel Xeon).", "Together these used 1.7 vCPU-hours."]}}